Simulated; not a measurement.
{"formula": "Cu2CdSnTe3S", "space_group": "Cm", "property": "orbital make-up of the electronic states", "method": {"name": "r²SCAN+rVV10, with Löwdin's projections of the states", "program": "our DFT code", "known_error": "In our tests on 61 crystals, our DFT code and VASP agreed within 0.05 eV on a centre and 1 point on a share nine times in ten, but another choice of orbitals often changes a share by 10 to 60% of itself, and typically moves a centre by 0.1 eV, or by 0.3 for an early metal's d and 0.7 for a metal's p."}, "notes": ["Our DFT code projects the states on free atoms' orbitals, made orthogonal by Löwdin's method, and our own script averages over energy, so counts and shares are approximate.", "A shell's centre is the mean energy of the middle 80% of its filled states, over all its element's atoms, and its marks are the means around their 10% and 90% points. Its count includes its share of the bonds, so a formally empty shell has one too.", "In our tests against measurement (in arXiv:1505.05245 and arXiv:2007.11150), r²SCAN put the d states of Zn and Cd 1.6 to 3.2 eV too high.", "Energies are from the valence-band top, and states are counted down to −12 eV, or −17 for Cd 4d, Sn 5s, Sn 5p, Te 5s, Te 5p and S 3p. A shell may have gaps between its marks, so its centre is a mean and needn't be a level. Weight in a distant band can pull a mark far out, and the centre too.", "The shares of the highest filled and the lowest empty state are means over any states that are degenerate with them. Those within 0.3 eV can differ, since a flatter band nearby can outweigh that state.", "The rest of the states lies in shells that aren't named, such as most elements' outer s, or in no orbital, as between the atoms. Most metals' empty p shells aren't projected on, so their neighbours' counts and shares take in part of that weight.", "These states are calculated without spin–orbit coupling, which would split Sn 5p and Te 5p, and could mix or swap the make-up of the band edges.", "The remaining notes are on the crystal's structure and ground state.", "The ground state's two gaps alone don't show whether spin–orbit coupling has inverted the bands.", "r²SCAN+rVV10 puts Cu's and Ag's filled d levels too high, so such a compound's gap is typically 0.6 to 1.1 eV too narrow, and can close."], "structure": {"cell": {"a": 8.544, "b": 8.569, "c": 7.3, "beta": 125.2}, "sites": [["Cu", "4b", 0, 0.2241, 0], ["Cd", "2a", 0.4687, 0, 0.4588], ["Sn", "2a", 0.0053, 0, 0.4693], ["Te", "2a", 0.6062, 0, 0.1873], ["Te", "4b", 0.1336, 0.25, 0.763], ["S", "2a", 0.101, 0, 0.2046]], "relaxed_in": "r²SCAN+rVV10", "starting_structure": "a calculated one from the Open Quantum Materials Database"}, "values": {"filled_shells": {"Cu 3d": {"electrons_per_atom": 9.8, "centre_eV": -2.25, "lower_mark_eV": -3.7, "upper_mark_eV": -1.1}, "Cd 4d": {"electrons_per_atom": 10.0, "centre_eV": -9.1, "lower_mark_eV": -9.2, "upper_mark_eV": -9.0}, "Sn 5s": {"electrons_per_atom": 1.4, "centre_eV": -8.42, "lower_mark_eV": -13.0, "upper_mark_eV": -4.5}, "Sn 5p": {"electrons_per_atom": 2.2, "centre_eV": null, "lower_mark_eV": null, "upper_mark_eV": -1.6}, "Te 5s": {"electrons_per_atom": 1.8, "centre_eV": -11.72, "lower_mark_eV": -12.4, "upper_mark_eV": -7.3}, "Te 5p": {"electrons_per_atom": 4.6, "centre_eV": -3.17, "lower_mark_eV": -5.6, "upper_mark_eV": -0.8}, "S 3p": {"electrons_per_atom": 4.9, "centre_eV": -4.23, "lower_mark_eV": -6.2, "upper_mark_eV": -1.4}}, "shares_within_0.3_eV_of_the_valence_band_top_percent": {"Te 5p": 50, "Cu 3d": 34, "S 3p": 11, "Sn 5p": 1, "Te 5s": 1, "Cd 4d": 1, "the rest": 3}, "shares_within_0.3_eV_of_the_conduction_band_bottom_percent": {"Te 5p": 38, "Sn 5s": 22, "S 3p": 7, "Cu 3d": 7, "Te 5s": 4, "Sn 5p": 2, "the rest": 20}, "shares_of_the_highest_filled_state_percent": {"Te 5p": 54, "Cu 3d": 32, "S 3p": 11, "Cd 4d": 1, "the rest": 2}, "shares_of_the_lowest_empty_state_percent": {"Te 5p": 35, "Sn 5s": 24, "Cu 3d": 7, "S 3p": 6, "Te 5s": 4, "Sn 5p": 2, "the rest": 23}}, "ground_state": {"method": "r²SCAN+rVV10", "program": "our DFT code", "energy_above_hull_meV_per_atom": 32, "magnetic_order": "none"}, "notes_on_the_results": {"notes": ["Part of Sn 5p lies far down, among the s bands, which pull its lower mark down to −12.2 eV, and can pull its centre too, which comes out at −5.10 eV, so neither is given as a value."]}, "run_times": {"this_property": ["Our DFT code, r²SCAN+rVV10 single point with density of states (8 atoms, 180 k-points, 10×10×10 k-mesh for the density of states): 51 s on 16 vCPUs (AMD EPYC)."]}}